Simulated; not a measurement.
{"material": "amorphous Ge₁₄Se₇₅Te₁₁", "family": "selector and phase-change alloys", "design": {"base": "Se", "second": "Ge", "second_percent": 14, "third": "Te", "third_percent": 11, "fourth": null, "fourth_percent": 0}, "nominal_atomic_percent": {"Ge": 14.0, "Se": 75.0, "Te": 11.0}, "method": "One cell of this glass, which learned potentials quenched from the melt and DFT then relaxed. One cell's values scatter about the glass's. The melts were cooled under a load, which was chosen to bring six trial glasses near their measured densities. So fast a quench leaves more disorder than a real glass has, and the composition may really crystallise or unmix. VASP then calculated the cells in r²SCAN+rVV10 at one k-point, without spin. A cell counts as relaxed if no force is over 0.15 eV/Å. A learned potential proposes how the ions follow a strain or a field, and directions in which it slides are pinned. That can leave one cell's modulus a fifth too high. The moduli are Voigt's averages, an upper bound. Neighbours are counted within 0.4 Å of the sum of their covalent radii but not across four-membered rings, and their means are over the atoms. The mean bond length averages each kind of bond's median. The formation energy is from the elements' crystals and molecules, whose runs had their own cutoff and k-meshes, with no correction. The electrons' responses are plain r²SCAN's. The spectrum is of independent electrons on a finer mesh, with the empty bands raised by HSE06's shift. Tauc's line is fitted where α is 100,000 to 400,000 per cm. The index is at 1550 nm, from that spectrum alone. The index leaves out the defects' absorption, below the Tauc gap or under 0.25 eV in r²SCAN. A nearly gapless cell's index can be a fifth from the others'.", "check_against_measurements": {"summary": "Against measurements on chalcogenide films and glasses, this method's mean error, and its root-mean-square error in a change, were: density 3% low and 4% (32 cases, and 1 with no value); Young's modulus 14% low and 20% (32 cases); index 7% high and 11% (18 cases); dielectric constant κ 4% high and 24% (8 cases, and 2 with no value); Tauc gap 22% low and 29% (27 cases). Over amorphous materials of all sorts, they were 1% high and 2% for 50 bond lengths, and 1% high and 13% for 53 coordination numbers. Between like materials the Tauc gap did no better than predicting no change. There were too few cases to judge dielectric constant κ. No formation energy or thermal conductivity was compared.", "properties": {"density": {"bar": "met", "least_change_taken_as_resolved": "10%"}, "Young's modulus": {"bar": "missed, with an error in a change of 20%, against a bar of 13% and 44% for predicting no change", "least_change_taken_as_resolved": "22%"}, "refractive index": {"bar": "missed, with an error in a change of 11%, against a bar of 3.5% and 22% for predicting no change", "least_change_taken_as_resolved": "13%"}, "mean bond length": {"bar": "missed, with an error in a change of 2.7% among films, against a bar of 2% and 22% for predicting no change", "least_change_taken_as_resolved": "4%"}, "mean coordination number": {"bar": "missed, with an error in a change of 13% (15% among films), against a bar of 10% and 69% for predicting no change", "least_change_taken_as_resolved": "17%"}}, "failed": {"Tauc gap, between like materials": "an error in a change of 29%, against a bar of 9% and 24% for predicting no change"}}, "atoms_in_the_cell": {"Ge": 14, "Se": 75, "Te": 11}, "density_g_per_cm3": 4.54, "youngs_modulus_gpa": 16.307, "mean_coordination": 2.3, "mean_bond_length_angstrom": 2.419, "formation_energy_ev_per_atom": -0.033, "bulk_modulus_gpa": 13.12, "shear_modulus_gpa": 6.307, "failures": [], "structure_from_the_learned_potential": {"cubic_cell_side_angstrom": 14.498, "positions_angstrom": {"Ge": [[12.259, 4.251, 2.813], [0.409, 2.779, 0.93], [9.67, 6.334, 1.154], [4.353, 5.723, 5.496], [13.046, 10.108, 11.155], [9.904, 12.486, 5.906], [0.278, 1.898, 3.796], [9.783, 13.531, 14.047], [5.319, 0.157, 10.068], [5.12, 12.069, 1.54], [1.734, 9.918, 3.746], [8.329, 1.335, 11.944], [4.157, 2.982, 7.84], [2.13, 1.263, 10.262]], "Se": [[14.165, 13.929, 6.435], [1.822, 3.122, 13.53], [13.709, 3.173, 10.414], [3.972, 10.248, 0.526], [14.242, 5.889, 6.585], [3.47, 7.703, 12.93], [11.169, 13.538, 4.184], [14.03, 6.653, 8.688], [6.1, 6.414, 1.187], [0.488, 8.954, 1.954], [0.045, 1.231, 11.464], [13.204, 12.527, 4.814], [6.338, 8.969, 12.116], [7.878, 7.864, 1.547], [3.995, 12.634, 9.883], [4.07, 1.421, 11.621], [0.328, 0.578, 1.795], [5.477, 1.019, 7.844], [0.443, 9.726, 5.754], [11.517, 7.797, 0.947], [9.32, 5.171, 13.624], [13.928, 7.968, 11.884], [3.308, 4.555, 0.155], [12.732, 3.637, 0.561], [7.49, 13.984, 10.642], [7.594, 12.901, 5.422], [13.202, 12.906, 13.441], [9.995, 6.767, 7.595], [0.404, 12.155, 0.371], [3.87, 8.878, 3.895], [4.255, 6.42, 7.777], [6.764, 9.155, 6.235], [2.119, 6.581, 14.456], [8.711, 11.411, 0.01], [1.485, 3.723, 2.845], [2.022, 3.175, 8.862], [11.305, 5.147, 10.595], [1.453, 0.797, 5.479], [4.452, 12.073, 3.847], [6.517, 4.552, 3.048], [10.215, 13.334, 8.094], [5.648, 4.688, 8.557], [12.586, 2.53, 4.445], [8.861, 9.985, 9.596], [10.585, 13.377, 11.758], [7.506, 11.888, 1.951], [6.609, 6.059, 4.822], [12.49, 10.079, 8.8], [2.182, 13.8, 8.904], [3.704, 3.426, 5.514], [8.176, 0.8, 14.247], [5.941, 11.29, 12.138], [3.3, 9.338, 7.897], [13.725, 6.071, 3.303], [12.084, 6.547, 12.363], [0.173, 11.734, 11.281], [2.154, 12.253, 3.416], [11.777, 14.03, 0.702], [1.947, 11.032, 7.018], [9.941, 4.742, 2.93], [8.564, 9.34, 4.721], [7.368, 3.315, 11.212], [2.889, 6.697, 3.924], [11.211, 8.939, 2.957], [3.002, 6.83, 10.789], [9.316, 6.155, 9.711], [10.674, 1.25, 11.517], [10.317, 10.099, 6.051], [6.566, 0.948, 2.819], [10.007, 8.67, 11.221], [12.856, 2.423, 8.366], [13.505, 10.726, 1.701], [4.22, 14.001, 0.406], [11.079, 10.399, 12.474], [9.398, 1.742, 4.783]], "Te": [[10.301, 2.776, 8.572], [12.474, 7.423, 5.004], [12.562, 12.638, 8.862], [6.703, 8.655, 9.618], [6.578, 11.534, 7.276], [9.882, 4.334, 6.366], [4.047, 1.178, 2.293], [6.757, 4.719, 13.446], [1.466, 8.476, 9.568], [3.487, 11.458, 12.796], [7.007, 2.4, 4.866]]}}, "structure_relaxed_by_dft": {"cubic_cell_side_angstrom": 14.505, "positions_angstrom": {"Ge": [[12.146, 4.238, 2.69], [0.425, 2.81, 0.927], [9.637, 6.46, 1.04], [4.329, 5.617, 5.404], [12.977, 10.054, 11.219], [9.846, 12.504, 5.956], [0.183, 1.999, 3.821], [9.979, 13.528, 14.166], [5.382, 0.117, 10.172], [5.162, 12.138, 1.668], [1.748, 9.912, 3.843], [8.448, 1.272, 12.028], [4.28, 3.002, 7.863], [2.197, 1.295, 10.241]], "Se": [[14.047, 13.89, 6.293], [1.852, 3.181, 13.546], [13.799, 3.21, 10.31], [4.146, 10.191, 0.719], [13.939, 5.836, 6.634], [3.652, 7.571, 12.792], [10.974, 13.632, 4.158], [13.913, 6.559, 8.757], [6.05, 6.947, 1.134], [0.594, 8.929, 1.992], [0.087, 1.273, 11.417], [13.158, 12.697, 4.463], [6.461, 9.131, 12.2], [7.997, 8.082, 1.736], [3.995, 12.659, 9.879], [4.072, 1.379, 11.699], [0.415, 0.613, 1.876], [5.681, 1.087, 7.999], [0.278, 9.695, 5.725], [11.567, 7.807, 0.842], [9.092, 5.77, 13.351], [13.922, 7.937, 11.979], [3.338, 4.535, 0.26], [12.732, 3.574, 0.476], [7.538, 13.904, 10.778], [7.506, 12.845, 5.55], [13.474, 12.815, 13.366], [9.932, 6.689, 7.603], [0.621, 12.167, 0.399], [3.873, 8.862, 4.112], [4.311, 6.449, 7.639], [6.842, 9.033, 6.281], [2.329, 6.64, 14.492], [8.757, 11.486, 0.162], [1.408, 3.833, 2.861], [2.14, 3.254, 8.888], [11.334, 5.052, 10.522], [1.294, 0.92, 5.574], [4.488, 12.148, 3.993], [6.272, 4.964, 2.461], [10.186, 13.292, 8.178], [5.771, 4.772, 8.426], [12.439, 2.537, 4.371], [8.966, 9.875, 9.549], [10.665, 13.324, 11.824], [7.561, 12.095, 2.081], [6.585, 5.805, 4.62], [12.387, 9.977, 8.888], [2.371, 13.954, 8.727], [3.723, 3.313, 5.518], [8.395, 0.835, 14.341], [5.877, 11.413, 12.229], [3.14, 9.344, 7.922], [13.585, 6.044, 3.308], [12.26, 6.289, 12.379], [0.191, 11.608, 11.36], [2.183, 12.244, 3.567], [11.948, 13.93, 0.831], [1.596, 10.964, 7.202], [9.798, 4.65, 2.632], [8.637, 9.33, 4.785], [7.349, 3.236, 11.325], [2.804, 6.705, 3.965], [11.191, 8.997, 2.824], [2.98, 6.617, 10.757], [9.317, 6.082, 9.764], [10.759, 1.184, 11.438], [10.436, 10.169, 6.036], [6.35, 1.664, 2.486], [10.046, 8.624, 11.272], [12.921, 2.356, 8.292], [13.66, 10.741, 1.661], [4.188, 13.981, 0.436], [11.045, 10.349, 12.583], [9.41, 1.604, 4.494]], "Te": [[10.366, 2.657, 8.499], [12.197, 7.368, 4.921], [12.558, 12.522, 8.657], [6.691, 8.694, 9.71], [6.612, 11.358, 7.407], [9.732, 4.344, 6.441], [3.82, 1.184, 2.283], [6.758, 4.674, 13.383], [1.448, 8.391, 9.681], [3.448, 11.334, 13.037], [7.046, 1.964, 4.905]]}}, "run_times": ["melt and quench on a learned NEP in LAMMPS, and an anneal on PET-MAD-S 1.6, 6 runs (100 atoms): 1,024 to 1,385 s each on 4 vCPUs (AMD EPYC).", "r²SCAN+rVV10 relaxation in VASP, 6 runs (100 atoms): 605 to 3,662 s each on 16 vCPUs (AMD EPYC, Intel Xeon).", "r²SCAN response to a field in VASP, 4 runs (100 atoms): 1,787 to 6,020 s each on 16 vCPUs (AMD EPYC).", "r²SCAN+rVV10 force constants in VASP, 4 runs (100 atoms): 497 to 906 s each on 16 vCPUs (AMD EPYC).", "r²SCAN+rVV10 elastic constants in VASP, 5 runs (100 atoms): 820 to 1,136 s each on 16 vCPUs (AMD EPYC, Intel Xeon).", "HSE06 levels in VASP, 4 runs (100 atoms): 217 to 423 s each on 16 vCPUs (AMD EPYC).", "r²SCAN optical spectrum in VASP, 4 runs (100 atoms): 556 to 1,327 s each on 16 vCPUs (AMD EPYC).", "r²SCAN+rVV10 elastic constants in VASP, with no result: 1,285 s on 16 vCPUs (AMD EPYC)."]}